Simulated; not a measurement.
{"formula": "U2W3Si4", "space_group": "P2_1/c", "property": "relaxed structure and formation energy", "method": {"name": "r²SCAN", "program": "dft", "known_error": "On compounds of Pa to Cm in our tests, with or without rVV10, it missed over 50 measured formation enthalpies by 0.07 to 0.08 eV per atom and 147 volumes by 2.2% on average."}, "notes": ["A learned potential took the relaxation's first steps, and DFT finished it. No distortion of lower symmetry was looked for, except any that an order of spins or orbitals brings, so the crystal may be unstable against one.", "The values with spin–orbit coupling rest on a further run, with no atom moved and the spins started along c. All the others leave it out. With Pa to Cm we haven't tested the coupling's effect on the formation energy, which can differ much between functionals.", "The hull is built from a list of measured and predicted phases of these elements, in the same method. Most of those were relaxed by a learned potential and then loosely by DFT, which in a few left the potential's cell as it was.", "In our tests the cohesive energies of 22 transition metals missed by 0.4 eV per atom on average, and a compound carries its elements' errors in proportion.", "In our tests the cohesive energies of Th to Cm missed by up to 1 eV per atom.", "The states at the Fermi level are averaged over about 0.1 eV.", "A label such as W1 counts that element's sites, in the structure's order.", "Our list of phases has no other structure of this formula, so none was compared.", "A partly filled 5f shell has several states in r²SCAN, and a calculation can end in one that is up to 0.1 eV per atom above the lowest, with another gap and another ranking of the magnetic orders. In our tests, r²SCAN's volumes for metals with moments on uranium ran from 4% too small to 7% too large.", "The moments on uranium are the spins alone, without the orbital moment, which opposes the spin and is usually as large or larger. The real moments on uranium, and their order, may be quite different, and in many such metals they vanish.", "Uranium has no stable isotope, so this crystal is radioactive.", "DFT can miss strong correlation in the 5f bands of uranium, so the real states at the Fermi level may be quite different.", "r²SCAN can give a metal moments that are too large, or that the real one lacks, and can choose the wrong order."], "structure": {"cell": {"a": 6.877, "b": 6.907, "c": 6.733, "beta": 109.44}, "sites": [["U", "4e", 0.3121, 0.1656, 0.4418], ["W", "2a", 0, 0, 0], ["W", "4e", 0.2547, 0.6633, 0.2469], ["Si", "4e", 0.0024, 0.633, 0.869], ["Si", "4e", 0.4094, 0.5434, 0.6291]], "relaxed_in": "r²SCAN", "before_relaxation": {"source": "a calculated one from the Materials Project", "space_group": "P2_1/c", "cell": {"a": 6.876, "b": 6.907, "c": 6.729, "beta": 109.49}, "sites": [["U", "4e", 0.3121, 0.1656, 0.4419], ["W", "2a", 0, 0, 0], ["W", "4e", 0.255, 0.6637, 0.247], ["Si", "4e", 0.0019, 0.6329, 0.8688], ["Si", "4e", 0.4097, 0.5433, 0.6292]]}}, "values": {"formation_energy_eV_per_atom": -0.348, "energy_above_hull_meV_per_atom": 0, "cohesive_energy_eV_per_atom": 6.29, "band_gap_eV": 0.0, "states_at_fermi_level_per_eV_per_atom": 0.67, "unenhanced_sommerfeld_coefficient_mJ_per_K2_per_mol_of_atoms": 1.58, "density_g_per_cm3": 12.55, "volume_Å3_per_atom": 16.75, "magnetic_order": "ferromagnetic", "kind_of_order_is_decided_in_this_method": true, "net_moment_μB_per_formula_unit": 4.45, "formation_energy_with_spin_orbit_eV_per_atom": -0.369, "band_gap_with_spin_orbit_eV": 0.0, "states_at_fermi_level_with_spin_orbit_per_eV_per_atom": 0.63, "dimensions_of_bonding": 3, "is_polar": false, "nearest_neighbours_Å": {"Si–Si": 2.53, "W–Si": 2.53, "U–Si": 2.81}, "neighbours": {"U": "7 Si at 2.81 to 3.01 Å, 8 W at 3.17 to 3.68 Å and 3 U (1 at 3.34 and 2 at 3.56 Å)", "W1": "6 Si (2 at 2.64, 2 at 2.67 and 2 at 2.69 Å), 4 W (2 at 3.04 and 2 at 3.05 Å) and 4 U (2 at 3.24 and 2 at 3.26 Å)", "W2": "6 Si at 2.53 to 2.65 Å, 2 W at 3.04 and 3.05 Å and 6 U at 3.17 to 3.68 Å [2 more W at 3.57 Å]", "Si1": "1 Si at 2.56 Å, 5 W at 2.57 to 2.69 Å and 3 U (1 at 2.82, 1 at 2.86 and 1 at 2.89 Å)", "Si2": "1 Si at 2.53 Å, 4 W at 2.53 to 2.67 Å and 4 U at 2.81 to 3.01 Å"}, "lowest_mixture_of_other_formulas": [{"formula": "UWSi", "space_group": "Pnma", "share_of_atoms": 0.667, "formation_energy_eV_per_atom": -0.302, "structure_is_from": "OQMD"}, {"formula": "WSi2", "space_group": "I4/mmm", "share_of_atoms": 0.333, "formation_energy_eV_per_atom": -0.312, "structure_is_from": "the Materials Project"}], "energy_above_that_mixture_meV_per_atom": -43}, "notes_on_the_results": {"notes": ["The formation energy is relative to α-U, bcc W and diamond Si.", "The relaxed crystal is itself among the listed phases, one from the Materials Project, and the Materials Project or the COD lists a sample in its space group."]}, "run_times": {"relaxation_and_ground_state": ["r²SCAN single point (18 atoms, 36 k-points, spin-polarised): 1.8 min on 4 vCPUs (AMD EPYC).", "r²SCAN single point, 20 runs: from 24 s (18 atoms, 150 k-points, light settings) to 6.7 min (72 atoms, 48 k-points, spin-polarised, light settings) on 16 vCPUs (AMD EPYC), summing to 46 min.", "r²SCAN relaxation, 2 runs (spin-polarised): 5.5 min (18 atoms, 150 k-points, 6 steps) and 9.2 min (36 atoms, 72 k-points, 5 steps) on 16 vCPUs (AMD EPYC).", "r²SCAN single point with band energies (18 atoms, 320 k-points, bands at 224 k-points, spin-polarised): 3.1 min on 16 vCPUs (AMD EPYC).", "r²SCAN single point with density of states (18 atoms, 72 k-points, 576-point k-mesh for the density of states, spin-polarised): 87 s on 16 vCPUs (AMD EPYC).", "r²SCAN+SOC single point with density of states (18 atoms, 72 k-points, 576-point k-mesh for the density of states): 12 min on 16 vCPUs (AMD EPYC).", "Together these used 21 vCPU-hours."]}}